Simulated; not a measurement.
{"formula": "AgZn2MnSe4", "space_group": "I-42m", "property": "Bader charges", "method": {"name": "r²SCAN, with Bader's analysis of the density", "program": "our DFT code", "known_error": "In our tests on over 100 crystals, our DFT code's and VASP's mean charges of an element differed by 0.01 e in the median, and by about 0.3 e at most, in perchlorates, where our DFT code's match a calculation with all the electrons."}, "notes": ["A Bader charge is not an oxidation state: in a salt it's usually smaller, and in an alloy it also counts how the atoms share the space.", "Our own script averages the atoms' charges, and gives any maximum of the density on a bond between two like atoms of a non-metal or metalloid to those atoms.", "Electrons between the atoms, as in an electride, count as an atom's unless the density has a maximum there.", "The remaining notes are on the crystal's structure and ground state.", "Without a U, r²SCAN can turn an insulating sulfide or selenide with moments into a metal, as r²SCAN did GaV₄S₈ in our tests, though most such metals had no gap in HSE06 either.", "r²SCAN can give a metal moments that are too large, or that the real one lacks, and can choose the wrong order."], "caution": "The crystal's structure or ground state is in some doubt; see the notes after the results.", "values": {"mean_charges_e": {"Ag": 0.35, "Zn": 0.83, "Mn": 1.14, "Se": -0.78}, "mean_basin_volumes_Å3": {"Ag": 22.8, "Zn": 14.7, "Mn": 14.7, "Se": 31.0}}, "structure": {"cell": {"a": 5.656, "c": 11.928}, "sites": [["Ag", "2a", 0, 0, 0], ["Zn", "4d", 0, 0.5, 0.25], ["Mn", "2b", 0, 0, 0.5], ["Se", "8i", 0.2391, 0.2391, 0.3685]], "relaxed_in": "r²SCAN", "starting_structure": "a calculated one from the Alexandria database"}, "ground_state": {"method": "r²SCAN", "program": "our DFT code", "energy_above_hull_meV_per_atom": 58, "magnetic_order": "ferromagnetic"}, "notes_on_the_results": {"notes": ["The remaining notes are on the crystal's structure and ground state.", "The Mn ions lie on a symmetry axis and, by a rough count from the net moment, may have their d level partly filled. Uniform strains that split it led to no clearly lower state, but no run started from a Jahn–Teller distortion that alternates from ion to ion. So r²SCAN could have missed a gap that needs such a distortion, or an order of the orbitals or charges."]}, "run_times": {"this_property": ["Our DFT code, r²SCAN single point with Bader charges (8 atoms, 600 k-points, spin-polarised): 42 s on 16 vCPUs (AMD EPYC)."]}}